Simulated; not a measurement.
{"formula": "Mg6SnO8", "space_group": "Fm-3m", "property": "point defect", "of": {"defect": "Ho on Mg's site"}, "method": {"name": "HSE06 supercell at one k-point, with the atoms held where r²SCAN left them after a search in PBEsol, and corrected for its size, with the 4f electrons of Ho held in the core, as many as Ho³⁺ has", "program": "VASP 6.6.1, with our DFT code for the band gap and the permittivities, and pydefect 0.10.1 for the correction", "known_error": "This sort of defect wasn't checked systematically, but donors' levels deeper than 0.1 eV were 0.3 eV from measured ones on average, and anion vacancies' 0.5 eV; any level at which the 4f shell of Ho gains or loses an electron is missing, and so is any charge that needs one."}, "notes": ["Charges from +1 to −1 were calculated, in a supercell of 90 atoms whose images lie 10.5 Å apart. There, at one mean-value k-point, away from Γ, VASP relaxed eleven defect structures with PBEsol, and then, with r²SCAN, the best at each charge that the defect held. A relaxation stops, often at its first step in the second functional, once it is predicted to gain under 4 meV more in the first or 8 meV in the second, and that gain is counted. One that runs out of steps may have up to 50 meV left. The size correction (after Kumagai and Oba) uses a static permittivity of 9.7.", "Only the nearest neighbours are listed, so longer bonds may be left out.", "The remaining notes are on the crystal's structure and ground state.", "The gap in r²SCAN is typically 20 to 30% too narrow, by our tests."], "caution": "Some of these results are doubtful; see the notes after them.", "structure": {"cell": {"a": 8.537}, "sites": [["Mg", "24d", 0, 0.25, 0.25], ["Sn", "4a", 0, 0, 0], ["O", "8c", 0.25, 0.25, 0.25], ["O", "24e", 0.2391, 0, 0]], "relaxed_in": "r²SCAN", "starting_structure": "a guess, made by putting other elements into a known structure and scaling its cell"}, "values": {"host_band_gap_eV": 5.57, "stable_charges": [1, 0], "further_charges_may_be_stable": true, "transition_levels": [{"charges": "+1/0", "above_valence_band_eV": null, "below_conduction_band_eV": null}]}, "ground_state": {"method": "r²SCAN", "program": "our DFT code", "energy_above_hull_meV_per_atom": 64, "magnetic_order": "none"}, "notes_on_the_results": {"notes": ["The perfect crystal gains by a distortion that a defect or a carrier set off in another calculation, so it is probably unstable at 0 K, and these numbers are for the undistorted form.", "VASP then ran HSE06 on two of the defect's structures and on the perfect cell, with the atoms held. Those are the states that were stable in r²SCAN or might become so, and the hybrid hasn't tested any other charge. The valence-band top is the perfect cell's highest level, moved by r²SCAN's step from its k-point to the true top, and the gap of 5.6 eV is HSE06's by our DFT code. These values leave out spin–orbit coupling, which hardly changes the ground state's gap.", "As the Fermi level rises through the gap, the defect's charge goes from +1 to 0. (+1/0) isn't settled: at a charge of 0, the study in r²SCAN, with self-interaction taken out, traps its electron, and the hybrid binds it less than that study does, and by under 0.6 eV if at all, on a structure from that study. It isn't known whether the defect can turn negative.", "Counting from the valence-band top, the study from r²SCAN's energies, in the same gap, has (+1/0) at 5.15 eV. That study's energy at a charge of 0 isn't plain r²SCAN's, whose self-interaction tends to spread a carrier. The trapped electron's energy is taken from its orbital, as calculated in the same structure without that carrier. Not all of that study's levels are settled.", "At a charge of +1, it has 6 O at 2.21 Å, where Mg had 6 O at 2.14 Å.", "With self-interaction taken out, the study in r²SCAN traps an electron 0.42 eV from the conduction-band bottom, at a charge of 0. Methods can differ by half an eV or more on such a carrier, even on one structure.", "The 4f electrons of Ho are held in the core, so any band edge, level or trapping that they would bring is left out. At a charge of −1 the extra electrons spread widely from each of the search's usual starting structures that settled in PBEsol, whose conduction band lies too low. So four distorted starting structures were relaxed again at a k-point where that band lies 0.90 eV higher. The lowest structure that kept those electrons localised was relaxed in r²SCAN at the usual k-point, and kept them there too.", "These further numbers aren't settled. A state at a charge of 0 isn't counted, since a carrier is bound less than in r²SCAN with its self-interaction taken out. If it is counted, then by HSE06's own states, at +1 and 0, (+1/0) lies 0.49 eV inside the conduction band.", "No starting structure put a second electron into the first one's distortion, so a state with two may lie lower than any here, which would deepen its level or add one.", "HSE06 often makes so wide a gap too narrow, by a few tenths of an eV or, in the widest, by over 2 eV, so levels may lie further from one edge or both than is given, and one just inside the true gap may be missed."]}, "run_times": {"this_property": ["Our DFT code, HSE06 single point with band energies (15 atoms, 3×3×3 k-mesh, bands at 1 k-point): 12 s on 16 vCPUs (AMD EPYC).", "Our DFT code, r²SCAN single point with band energies (15 atoms, 5×5×5 k-mesh, bands at 4 k-points): 4 s on 4 vCPUs (AMD EPYC).", "Our DFT code, r²SCAN DFPT Γ-point phonons, permittivity and Born charges with their ground state (15 atoms, 4×4×4 k-mesh, further k-points of its own for the field's response): 16 s on 16 vCPUs (AMD EPYC).", "pydefect, finite-size charge corrections, 17 runs: 2 to 4 s each on 4 vCPUs (AMD EPYC), summing to 44 s.", "Its runs, timed or not, include those on the perfect crystal, and the semilocal search for the defect's structures."]}}